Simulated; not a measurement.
{"formula": "CsCeTeS", "space_group": "P-6m2", "property": "relaxed structure and formation energy", "method": {"name": "r²SCAN+rVV10", "program": "dft"}, "notes": ["A learned potential took the relaxation's first steps, and DFT finished it. No distortion of lower symmetry was looked for, except any that an order of spins or orbitals brings, so the crystal may be unstable against one.", "The values with spin–orbit coupling rest on a further run, with no atom moved and the spins started along c. All the others leave it out.", "The hull is built from a list of measured and predicted phases of these elements, in the same method. Most of those were relaxed by a learned potential and then loosely by DFT, which in a few left the potential's cell as it was.", "A label such as Cs1 counts that element's sites, in the structure's order.", "The formation energy is relative to bcc Cs, fcc Ce, trigonal Te and orthorhombic S₈.", "Our list of phases has no other structure of this formula, so none was compared.", "r²SCAN leaves the 4f electron of trivalent Ce at the Fermi level, which can make an insulator a metal. A partly filled 4f shell has several states in r²SCAN, and a calculation can end in one that is up to 0.1 eV per atom above the lowest.", "Its gap is called direct or indirect in the zone of the magnetic cell, which is twice as large as the crystal's primitive cell and folds its bands.", "r²SCAN+rVV10 can choose the wrong magnetic order, or give one to a crystal that really has none.", "The moment on Ce is the spin alone, without the orbital moment, which opposes the spin and is usually larger."], "caution": "Some of these results are doubtful; see the notes after them.", "structure": {"cell": {"a": 4.443, "c": 16.952}, "sites": [["Cs", "1a", 0, 0, 0], ["Cs", "1d", "1/3", "2/3", 0.5], ["Ce", "2i", "2/3", "1/3", 0.2277], ["Te", "2g", 0, 0, 0.3387], ["S", "2h", "1/3", "2/3", 0.1456]], "relaxed_in": "r²SCAN+rVV10", "before_relaxation": {"source": "a calculated one from the Open Quantum Materials Database", "space_group": "P-6m2", "cell": {"a": 4.499, "c": 17.16}, "sites": [["Cs", "1a", 0, 0, 0], ["Cs", "1d", "1/3", "2/3", 0.5], ["Ce", "2i", "2/3", "1/3", 0.2284], ["Te", "2g", 0, 0, 0.3398], ["S", "2h", "1/3", "2/3", 0.1457]]}}, "values": {"formation_energy_eV_per_atom": -1.878, "energy_above_hull_meV_per_atom": 27, "cohesive_energy_eV_per_atom": 4.55, "band_gap_eV": 0.92, "gap_is_direct": true, "least_direct_gap_eV": 0.92, "density_g_per_cm3": 4.96, "volume_Å3_per_atom": 36.22, "magnetic_order": "antiferromagnetic", "kind_of_order_is_decided_in_this_method": false, "net_moment_μB_per_formula_unit": 0.0, "formation_energy_with_spin_orbit_eV_per_atom": -1.874, "band_gap_with_spin_orbit_eV": 0.87, "dimensions_of_bonding": 3, "is_polar": false, "nearest_neighbours_Å": {"Ce–S": 2.92, "Ce–Te": 3.18, "Cs–S": 3.56, "Cs–Te": 3.75}, "neighbours": {"Cs1": "6 S at 3.56 Å [CsS₆ trigonal prism]", "Cs2": "6 Te at 3.75 Å [distorted CsTe₆ trigonal prism]", "Ce": "3 S at 2.92 Å and 3 Te at 3.18 Å [CeS₃Te₃ octahedron, angles 86 to 99°]", "Te": "3 Ce at 3.18 Å and 3 Cs at 3.75 Å", "S": "3 Ce at 2.92 Å and 3 Cs at 3.56 Å"}, "lowest_mixture_of_other_formulas": [{"formula": "CsCeTe2", "space_group": "R-3m", "share_of_atoms": 0.5, "formation_energy_eV_per_atom": -1.679, "structure_is_by_analogy": true}, {"formula": "CsCeS2", "space_group": "P6_3/mmc", "share_of_atoms": 0.5, "formation_energy_eV_per_atom": -2.132, "structure_is_by_analogy": true}], "energy_above_that_mixture_meV_per_atom": 27}, "notes_on_the_results": {"notes": ["Through its 3 Te and 3 S, Ce shares edges with 6 Ce. That count leaves out Cs.", "The magnetic order is undecided, since the states that were compared may fill their orbitals differently.", "Beside the open 4f shell of trivalent Ce, the gap in r²SCAN+rVV10 usually opens at the 4f levels, and one of this size was typically a third of HSE06's in our tests."], "on_the_method": {"known_error": "On compounds with a large volume per atom in our tests, it missed measured formation enthalpies by 0.06 eV per atom and volumes by 1.7% on average. Its competing phases and elements may have used any of our builds. Put on one zero, their energies agreed within 0.13 meV per atom in nine of ten, but about one magnetic run in fifty ended in another state."}}, "run_times": {"relaxation_and_ground_state": ["The learned potential PET-MAD, first guess at the structure, which DFT may not use (8 atoms): 11 s on 4 vCPUs (AMD EPYC).", "r²SCAN+rVV10 single point, 3 runs (8 atoms, spin-polarised): from 1.8 min (192 k-points, light settings) to 2.8 min (54 k-points) on 4 vCPUs (Intel Xeon), summing to 6.9 min.", "r²SCAN+rVV10 single point, 8 runs (spin-polarised): from 21 s (8 atoms, 192 k-points, light settings) to 2.2 min (8 atoms, 400 k-points) on 16 vCPUs, summing to 9.6 min.", "r²SCAN+rVV10 relaxation, 4 runs (spin-polarised): from 1.9 min (8 atoms, 98 k-points, 5 steps) to 3.6 min (16 atoms, 80 k-points, 2 steps) on 16 vCPUs (Intel Xeon), summing to 12 min.", "r²SCAN+rVV10 single point (8 atoms, 192 k-points, light settings): 15 s on 4 vCPUs (Intel Xeon).", "r²SCAN+rVV10 single point with band energies, 3 runs (16 atoms, spin-polarised): from 65 s (80 k-points, bands at 13 k-points) to 4.0 min (80 k-points, bands at 71 k-points) on 16 vCPUs, summing to 7.0 min.", "r²SCAN+rVV10+SOC single point with band energies (16 atoms, 24 k-points, bands at 11 k-points): 8.3 min on 16 vCPUs (Intel Xeon).", "Together these used 10 vCPU-hours."]}}